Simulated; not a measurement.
{"series": "Ni through monolayer 1H-MoS₂ with two S vacancies, one in each face and as close as they can be, under biaxial tension", "what_changes": "the strain", "about": "These values are gathered from the members' own records, and the series may have further members that aren't given here. A pair of members is compared in the methods that have both. The methods disagree on it if two put it in opposite orders, each by more than any stated margin, and it's otherwise too close to tell if one is within that margin. Signs are counted likewise. A percentage is null where the mean size is within the margin. Agreement between methods doesn't show that they're right.", "quantities": [{"quantity": "the barrier for one neutral atom to pass through, from where it lands on the upper face (0 where it falls into the opening; a low one can hide a deep trap, as it leaves out the energy to get away), in eV", "methods_and_checks": ["Plane-wave PAW DFT in our DFT code, on a neutral, free-standing sheet. r²SCAN+rVV10 (in TaS₂ and NbS₂, rev-vdW-DF2) relaxed the minima and paths, which the learned potential PET-MAD-S 1.6 proposed, and the other functionals are single points at its structures. The barriers are unchecked, as we found no measured one for a metal's passage through a known opening. Against related measurements, mostly on supported sheets or bulk crystals, r²SCAN+rVV10 missed two of our marks. Taking a top under the free atom's energy plus 0.3 eV as passable, it gave 4 of 5 reported outcomes (3 of them inferred with DFT's help), but not the only one that was blocked, Au at bilayer silica. For K on graphene it gave a binding 46% (0.46 eV) stronger, and a height just over 7% lower, than those on graphite, against marks of 25% and 7%. It met our marks on 6 bond lengths in graphene's holes (1.2% off on average; 4 are EXAFS fits of N-doped carbon powders) and on adatoms' sites and magnetism (5 of 6 right, but not Co's site). The search can miss a lower path or minimum. A second one, with other random starts and twice the effort, moved 5 of 58 random cases' barriers by over 0.1 eV: one down by 0.4 eV (53%), and four up by 8 to 14%. Another learned potential led DFT to a barrier over 0.1 eV lower in 2 of 27 (by 4 to 5%), and to such a deeper minimum in 1 of 28 (by 7% of its binding). Cells about twice as large moved 10 barriers by 0.05 eV on average (1.5% of their mean, but 45% of the smallest), and their binding energies by up to 7%, though the cases that depend most on the k-mesh weren't among them. In 4 cases VASP, on the same structures, differed by up to 0.02 eV in the barrier (at most 8%) and up to 0.13 eV in the binding energy (29% of that one)."], "members": [{"member": "0%", "note": "In r²SCAN+rVV10 the cell's moment is 0 μB at the upper landing and 2 at the top, so the barrier assumes that the spin changes freely on the way. The top is a crossing of two electronic states, and not a smooth saddle. Other functionals would put that crossing elsewhere, so their single points there are probably too low.", "r²SCAN+rVV10": 2.2, "HSE06+rVV10": 2.39, "rev-vdW-DF2": 2.19, "RPBE": 2.5}, {"member": "2%", "note": "The top is a crossing of two electronic states, and not a smooth saddle. Other functionals would put that crossing elsewhere, so their single points there are probably too low.", "r²SCAN+rVV10": 1.21, "HSE06+rVV10": 1.36, "rev-vdW-DF2": 1.26, "RPBE": 1.57}, {"member": "4%", "note": "In r²SCAN+rVV10 the cell's moment is 0 μB at the upper landing and 2 at the top, so the barrier assumes that the spin changes freely on the way. In r²SCAN+rVV10 the opening holds the atom 0.9 eV more tightly than the perfect sheet does, so getting away costs more than passing.", "r²SCAN+rVV10": 0.35, "HSE06+rVV10": 0.31, "rev-vdW-DF2": 0.55, "RPBE": 0.67}, {"member": "6%", "note": "A negative barrier means that those single points put the top's structure under the landing's, so that they show no barrier at that structure. In r²SCAN+rVV10 the opening holds the atom 1.6 eV more tightly than the perfect sheet does, so getting away costs more than passing. The program couldn't confirm that the top is a first-order saddle. Another proposed path gave no reliable top, and could be lower.", "r²SCAN+rVV10": 0.0, "HSE06+rVV10": 0.0, "rev-vdW-DF2": -0.03, "RPBE": 0.01}], "agreement": {"margin": 0.1, "all methods": {"on_each_member's_sign": {"agree": 3, "disagree": 0, "too_close_to_tell": 1}, "on_each_pair's_order": {"agree": 6, "disagree": 0}}, "HSE06+rVV10 against r²SCAN+rVV10": {"on_each_member's_sign": {"agree": 3, "disagree": 0, "too_close_to_tell": 1}, "on_each_pair's_order": {"agree": 6, "disagree": 0}, "mean_difference": 0.075, "mean_absolute_difference_as_percent_of_the_mean_size": 10.1, "mean_absolute_difference_in_changes_between_members_as_percent_of_their_mean_size": 11.3}, "rev-vdW-DF2 against r²SCAN+rVV10": {"on_each_member's_sign": {"agree": 3, "disagree": 0, "too_close_to_tell": 1}, "on_each_pair's_order": {"agree": 6, "disagree": 0}, "mean_difference": 0.0525, "mean_absolute_difference_as_percent_of_the_mean_size": 7.7, "mean_absolute_difference_in_changes_between_members_as_percent_of_their_mean_size": 10.1}, "RPBE against r²SCAN+rVV10": {"on_each_member's_sign": {"agree": 3, "disagree": 0, "too_close_to_tell": 1}, "on_each_pair's_order": {"agree": 6, "disagree": 0}, "mean_difference": 0.247, "mean_absolute_difference_as_percent_of_the_mean_size": 26.3, "mean_absolute_difference_in_changes_between_members_as_percent_of_their_mean_size": 14.3}}}, {"quantity": "the atom's binding energy in the deepest minimum that was found at the opening with the sheet's atoms in their places, from the free atom (positive where it binds), in eV", "methods_and_checks": ["Plane-wave PAW DFT in our DFT code, on a neutral, free-standing sheet. r²SCAN+rVV10 (in TaS₂ and NbS₂, rev-vdW-DF2) relaxed the minima and paths, which the learned potential PET-MAD-S 1.6 proposed, and the other functionals are single points at its structures. The barriers are unchecked, as we found no measured one for a metal's passage through a known opening. Against related measurements, mostly on supported sheets or bulk crystals, r²SCAN+rVV10 missed two of our marks. Taking a top under the free atom's energy plus 0.3 eV as passable, it gave 4 of 5 reported outcomes (3 of them inferred with DFT's help), but not the only one that was blocked, Au at bilayer silica. For K on graphene it gave a binding 46% (0.46 eV) stronger, and a height just over 7% lower, than those on graphite, against marks of 25% and 7%. It met our marks on 6 bond lengths in graphene's holes (1.2% off on average; 4 are EXAFS fits of N-doped carbon powders) and on adatoms' sites and magnetism (5 of 6 right, but not Co's site). The search can miss a lower path or minimum. A second one, with other random starts and twice the effort, moved 5 of 58 random cases' barriers by over 0.1 eV: one down by 0.4 eV (53%), and four up by 8 to 14%. Another learned potential led DFT to a barrier over 0.1 eV lower in 2 of 27 (by 4 to 5%), and to such a deeper minimum in 1 of 28 (by 7% of its binding). Cells about twice as large moved 10 barriers by 0.05 eV on average (1.5% of their mean, but 45% of the smallest), and their binding energies by up to 7%, though the cases that depend most on the k-mesh weren't among them. In 4 cases VASP, on the same structures, differed by up to 0.02 eV in the barrier (at most 8%) and up to 0.13 eV in the binding energy (29% of that one)."], "members": [{"member": "0%", "note": "The top is a crossing of two electronic states, and not a smooth saddle. Other functionals would put that crossing elsewhere, so their single points there are probably too low.", "r²SCAN+rVV10": 3.95, "HSE06+rVV10": 3.29, "rev-vdW-DF2": 4.17, "RPBE": 3.36}, {"member": "2%", "note": "The top is a crossing of two electronic states, and not a smooth saddle. Other functionals would put that crossing elsewhere, so their single points there are probably too low.", "r²SCAN+rVV10": 4.12, "HSE06+rVV10": 3.48, "rev-vdW-DF2": 4.32, "RPBE": 3.52}, {"member": "4%", "r²SCAN+rVV10": 4.31, "HSE06+rVV10": 3.7, "rev-vdW-DF2": 4.5, "RPBE": 3.7}, {"member": "6%", "note": "The program couldn't confirm that the top is a first-order saddle. Another proposed path gave no reliable top, and could be lower.", "r²SCAN+rVV10": 5.13, "HSE06+rVV10": 4.5, "rev-vdW-DF2": 5.02, "RPBE": 3.93}], "agreement": {"margin": 0.1, "all methods": {"on_each_member's_sign": {"agree": 4, "disagree": 0}, "on_each_pair's_order": {"agree": 6, "disagree": 0}}, "HSE06+rVV10 against r²SCAN+rVV10": {"on_each_member's_sign": {"agree": 4, "disagree": 0}, "on_each_pair's_order": {"agree": 6, "disagree": 0}, "mean_difference": -0.635, "mean_absolute_difference_as_percent_of_the_mean_size": 14.5, "mean_absolute_difference_in_changes_between_members_as_percent_of_their_mean_size": 4.3}, "rev-vdW-DF2 against r²SCAN+rVV10": {"on_each_member's_sign": {"agree": 4, "disagree": 0}, "on_each_pair's_order": {"agree": 6, "disagree": 0}, "mean_difference": 0.125, "mean_absolute_difference_as_percent_of_the_mean_size": 4.1, "mean_absolute_difference_in_changes_between_members_as_percent_of_their_mean_size": 26.8}, "RPBE against r²SCAN+rVV10": {"on_each_member's_sign": {"agree": 4, "disagree": 0}, "on_each_pair's_order": {"agree": 6, "disagree": 0}, "mean_difference": -0.75, "mean_absolute_difference_as_percent_of_the_mean_size": 17.1, "mean_absolute_difference_in_changes_between_members_as_percent_of_their_mean_size": 49.3}}}]}